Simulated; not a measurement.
{"material": "Cmcm Hf₃AlN(010) on I4₁md NbAs(001)", "family": "joints between two conductors", "design": {"substrate": "NbAs", "film": "Hf3AlN", "fit": 1}, "method": "One abrupt interface between two stoichiometric slabs in vacuum, at 0 K, with the film strained to the substrate. Indices are on the axes of each space group's standard setting. Each crystal was relaxed beforehand in r²SCAN+rVV10 in VASP. The learned potential PET-MAD ranked its faces and endings, and with D3 chose the arrangement, and but for magnetic metals and some other magnets set the film's thinning and inner displacements and each slab's far face, which DFT holds as they are. On earlier builds of our DFT code (PAW, 480 eV, dipole correction), r²SCAN+rVV10 first relaxed up to 6 Å on each side of the interface, and the same atoms of each slab alone, for up to three pairs of endings. The reported pair is the one that then had the highest work of separation less the cost of its two cuts, which is the potential's less what the bare slabs gain in DFT. The (001) of NbAs is cut with its metal outermost. Wherever its bare slab's outer plane isn't yet wholly of As, the method starts that slab again with its outer bilayer slid and turned over, so that each Nb lies over an atom of As in the next bilayer, and each As over one of Nb. The film is then joined to the substrate again. PET-MAD, with D3, tries 48 placings of the two relaxed slabs as rigid bodies, and r²SCAN+rVV10 relaxes the best. That cell ends 0.56 J/m² below the first, so it's reported, and its positions from the learned potential are that placing's. In the reported joined cell, NbAs's outer plane is wholly of As. The other bare slab is the search's own, and may not be its lowest.", "check_against_measurements": {"summary": "The works were compared with published values for 30 pairs. The 6 pairs of solid elements, whose values rest on estimated surface energies, were 0.27 J/m² off (root mean square), but the 24 of a metal on a carbide, nitride or boride, mostly measured as liquid drops and then raised by 28% (the median by which the solid metals' calculated surface energies exceed their liquids' measured surface tensions), were 1.3 J/m² too high on average, and their differences hardly beat predicting none (1.15 against 1.26 J/m²). The work functions of 41 faces, nearly all of elements, were 0.31 eV off, and 0.11 eV too low on average. Works between other compounds, and the distance, are unchecked. About a fifth of the library was added after this comparison: most of its magnets, ordered alloys and semimetals, every crystal of over 24 atoms, and those with Pr, Nd or a noble gas.", "properties": {"work of separation": {"bar": "missed, with an error in a change of 1.18 J/m², against a bar of 0.45 and 1.44 for predicting no change", "least_change_taken_as_resolved": "1.45 J/m²"}, "contact potential": {"bar": "missed, with an error in a change of 0.41 eV, against a bar of 0.30 and 0.82 for predicting no change", "least_change_taken_as_resolved": "0.45 eV"}}}, "warnings": ["Nothing tests how far the two crystals would react in time, or whether this interface could be grown. Other faces, endings or oxygen contents can give very different values."], "caution": "Some of these results are doubtful; see the notes after them.", "substrate": {"formula": "NbAs", "space_group": "I4_1md", "lattice_lengths_A": [3.454, 3.454, 11.718], "face": "(001)", "cells_in_the_ending": 1, "outer_planes_before_relaxing": "Nb, As at 1.0 Å, Nb at 2.9 Å", "on_the_relaxed_bare_face": "each element's outermost atom lies at a depth of 0.0 Å for As and 1.0 Å for Nb", "bare_work_function_eV": 4.47}, "film": {"formula": "Hf3AlN", "space_group": "Cmcm", "lattice_lengths_A": [3.295, 11.325, 8.834], "face": "(010)", "cells_in_the_ending": 1, "outer_planes_before_relaxing": "Hf₂, Hf at 1.0 Å, N₂ at 1.5 Å, Hf at 1.9 Å", "on_the_relaxed_bare_face": "each element's outermost atom lies at a depth of 0.0 Å for Hf, 1.3 Å for N and 4.1 Å for Al", "note": "The lattice lengths are the unstrained crystal's, and the bare levels the strained film's.", "bare_work_function_eV": 4.22}, "fit": "2 cells of Hf₃AlN(010) on 5 of NbAs(001), with [100] along [010], in 59.6 Å² and 100 atoms; the film is strained by +4.8% and −2.3% in the plane and −1.1% along its normal", "values": {"work_of_separation_J_per_m2": 3.35, "shortest_distance_across_A": 2.68, "contact_potential_eV": -0.24}, "standard_errors": {}, "definitions": {"work_of_separation_J_per_m2": "The energy to part the interface into two relaxed slabs, with the film still strained.", "shortest_distance_across_A": "The shortest distance between an atom of the substrate and one of the film.", "contact_potential_eV": "The film's work function less the substrate's, on the bare faces that join."}, "search": ["the learned potential PET-MAD, with D3's dispersion, relaxed 30 placings of 3 pairs of endings, and has a work of separation of 4.89 J/m² for the first joined cell, against its own bare slabs", "NbAs ends, before relaxing and in one cell of its face, in Nb, As at 1.0 Å, Nb at 2.9 Å", "Hf₃AlN ends, before relaxing and in one cell of its face, in Hf₂, Hf at 1.0 Å, N₂ at 1.5 Å, Hf at 1.9 Å"], "other_endings": ["ranked 0.92 J/m² behind, before the first pair was started again, was the pair with Hf₃AlN ending in Al₂, Hf₂ at 1.4 Å, Hf at 2.4 Å, N₂ at 2.9 Å", "ranked 1.07 J/m² behind, before the first pair was started again, was the pair with Hf₃AlN ending in Al, Hf₂ at 1.4 Å, Hf at 2.4 Å, N₂ at 2.9 Å (the cut goes through a plane of Al₂, and leaves it partly filled, with Al)", "only the first pair of endings was started again, so the others' values aren't given"], "bonding": "shortest distance across 2.68 Å (Hf–As, the film's atom first); contacts within 1.17 times their covalent radii and 0.7 Å of both atoms' shortest: Hf–As 23.5 per nm² at 2.68–2.96 Å, Hf–Nb 6.7 per nm² at 2.91–3.37 Å", "structure": {"cell_A": [[3.454, 0.0, 0.0], [0.0, 17.268, 0.0], [0.0, 0.0, 40.32]], "symbols": "As Nb As Nb As Nb As Nb As Nb As Nb As Nb As Nb As Nb As Nb As Nb As Nb As Nb As Nb As Nb As Nb As Nb As Nb As Nb As Nb Al Al Hf Hf Hf N N Hf Hf Hf Al Al Hf Hf Hf N N Hf Hf Hf Al Al Hf Hf Hf N N Hf Hf Hf Al Al Hf Hf Hf N N Hf Hf Hf Al Al Hf Hf Hf N N Hf Hf Hf Al Al Hf Hf Hf N N Hf Hf Hf", "substrate_atoms": 40, "positions_from_the_learned_potential_A": [[1.72, 1.72, 6.64], [0.0, 17.26, 7.56], [0.0, 1.72, 9.56], [1.73, 17.26, 10.54], [0.0, 17.26, 12.47], [1.73, 1.72, 13.43], [1.73, 1.72, 16.22], [0.0, 13.81, 15.22], [1.72, 5.17, 6.64], [0.0, 3.45, 7.56], [0.0, 5.17, 9.56], [1.73, 3.45, 10.54], [0.0, 3.45, 12.47], [1.73, 5.18, 13.43], [1.73, 12.08, 16.22], [0.0, 17.26, 15.22], [1.72, 8.63, 6.64], [0.0, 6.9, 7.56], [0.0, 8.63, 9.56], [1.73, 6.9, 10.54], [0.0, 6.9, 12.47], [1.73, 8.63, 13.43], [1.73, 15.54, 16.22], [0.0, 3.45, 15.22], [1.72, 12.08, 6.64], [0.0, 10.35, 7.56], [0.0, 12.08, 9.56], [1.73, 10.36, 10.54], [0.0, 10.36, 12.47], [1.73, 12.08, 13.43], [1.73, 5.18, 16.22], [0.0, 10.36, 15.22], [1.72, 15.53, 6.64], [0.0, 13.81, 7.56], [0.0, 15.53, 9.56], [1.73, 13.81, 10.54], [0.0, 13.81, 12.47], [1.73, 15.54, 13.43], [1.73, 8.63, 16.22], [0.0, 6.9, 15.22], [1.73, 12.73, 33.68], [0.0, 17.05, 33.42], [0.0, 11.04, 32.11], [0.0, 14.42, 32.12], [1.73, 17.05, 31.2], [1.73, 1.96, 30.72], [1.73, 14.87, 30.73], [1.73, 12.73, 30.11], [0.0, 1.54, 29.26], [0.0, 15.29, 29.26], [0.0, 12.73, 27.91], [1.73, 17.05, 27.87], [1.73, 10.97, 26.52], [1.73, 14.49, 26.52], [0.0, 17.05, 25.65], [0.0, 1.94, 25.09], [0.01, 14.89, 25.09], [0.01, 12.73, 24.53], [1.73, 1.54, 23.66], [1.73, 15.29, 23.66], [1.73, 12.73, 22.3], [0.0, 17.05, 22.31], [0.0, 10.98, 20.94], [0.0, 14.49, 20.94], [1.73, 17.05, 20.1], [1.73, 1.92, 19.45], [1.73, 14.91, 19.45], [1.73, 12.73, 19.01], [0.0, 1.41, 18.18], [0.0, 15.42, 18.18], [1.73, 4.1, 33.68], [0.0, 8.42, 33.42], [0.0, 2.41, 32.11], [0.0, 5.78, 32.12], [1.73, 8.41, 31.2], [1.73, 10.59, 30.72], [1.73, 6.24, 30.73], [1.73, 4.1, 30.11], [0.0, 10.17, 29.26], [0.0, 6.66, 29.26], [0.0, 4.1, 27.91], [1.73, 8.41, 27.87], [1.73, 2.34, 26.52], [1.73, 5.85, 26.52], [0.0, 8.41, 25.65], [0.0, 10.58, 25.09], [0.01, 6.25, 25.09], [0.01, 4.1, 24.53], [1.73, 10.18, 23.66], [1.73, 6.65, 23.66], [1.73, 4.1, 22.3], [0.0, 8.41, 22.31], [0.0, 2.34, 20.94], [0.0, 5.85, 20.94], [1.73, 8.41, 20.1], [1.73, 10.55, 19.45], [1.73, 6.28, 19.45], [1.73, 4.1, 19.01], [0.0, 10.04, 18.18], [0.0, 6.79, 18.18]], "relaxed_positions_A": [[1.72, 1.72, 6.64], [0.0, 17.26, 7.56], [0.0, 1.72, 9.56], [1.73, 17.26, 10.54], [0.0, 17.25, 12.46], [1.73, 1.72, 13.42], [1.73, 1.71, 16.14], [0.0, 13.66, 15.34], [1.72, 5.17, 6.64], [0.0, 3.45, 7.56], [0.0, 5.17, 9.56], [1.73, 3.45, 10.54], [0.0, 3.45, 12.5], [1.73, 5.17, 13.47], [1.73, 11.9, 16.35], [0.0, 17.24, 15.19], [1.72, 8.63, 6.64], [0.0, 6.9, 7.56], [0.0, 8.63, 9.56], [1.73, 6.9, 10.54], [0.0, 6.88, 12.46], [1.73, 8.61, 13.4], [1.73, 15.49, 16.12], [0.0, 3.53, 15.33], [1.72, 12.08, 6.64], [0.0, 10.35, 7.56], [0.0, 12.08, 9.56], [1.73, 10.36, 10.54], [0.0, 10.35, 12.46], [1.73, 12.06, 13.47], [1.73, 5.28, 16.34], [0.0, 10.26, 15.15], [1.72, 15.53, 6.64], [0.0, 13.81, 7.56], [0.0, 15.53, 9.56], [1.73, 13.81, 10.54], [0.0, 13.78, 12.51], [1.73, 15.51, 13.41], [1.73, 8.59, 16.45], [0.0, 6.94, 15.16], [1.73, 12.86, 33.68], [0.0, 17.19, 33.42], [-0.0, 11.18, 32.12], [0.0, 14.55, 32.12], [1.73, 17.18, 31.2], [1.72, 2.09, 30.72], [1.73, 15.0, 30.73], [1.73, 12.87, 30.11], [0.0, 1.67, 29.27], [0.0, 15.43, 29.27], [0.0, 12.86, 27.91], [1.73, 17.18, 27.88], [1.73, 11.11, 26.52], [1.73, 14.62, 26.53], [0.0, 17.18, 25.65], [0.0, 2.08, 25.1], [0.0, 15.02, 25.1], [0.0, 12.87, 24.54], [1.73, 1.68, 23.66], [1.73, 15.42, 23.67], [1.73, 12.85, 22.31], [0.0, 17.18, 22.35], [0.0, 11.12, 20.88], [0.0, 14.62, 20.94], [1.73, 17.19, 20.21], [1.73, 2.06, 19.52], [1.73, 15.05, 19.51], [1.73, 12.93, 18.9], [0.0, 1.45, 18.17], [0.0, 15.66, 18.16], [1.73, 4.23, 33.68], [0.0, 8.55, 33.42], [-0.0, 2.54, 32.12], [0.0, 5.92, 32.12], [1.73, 8.55, 31.2], [1.72, 10.73, 30.72], [1.73, 6.37, 30.73], [1.73, 4.23, 30.11], [0.0, 10.31, 29.27], [0.0, 6.79, 29.27], [0.0, 4.23, 27.91], [1.73, 8.55, 27.88], [1.73, 2.47, 26.52], [1.73, 5.99, 26.53], [0.0, 8.55, 25.65], [0.0, 10.71, 25.1], [0.0, 6.39, 25.1], [0.0, 4.23, 24.54], [1.73, 10.31, 23.66], [1.73, 6.79, 23.67], [1.73, 4.25, 22.32], [0.0, 8.55, 22.28], [0.0, 2.49, 20.94], [0.0, 5.97, 20.88], [1.73, 8.55, 20.08], [1.73, 10.7, 19.46], [1.73, 6.41, 19.45], [1.73, 4.18, 18.87], [0.0, 10.32, 18.06], [0.0, 6.8, 18.06]], "largest_force_eV_per_A": 0.056}, "notes_on_the_results": {"warnings": ["The joined cell has rearranged, moving an atom of Nb in NbAs by 2.1 Å, and another search could end elsewhere.", "Alone, the slab of NbAs has rearranged, moving an atom of Nb by 2.1 Å, much as in the joined cell. Its bare levels are that slab's, and the work is measured against it.", "The new slab is one more start, and not a search of the face's reconstructions, and the second joined cell is one more placing. A lower joined cell would have a higher work, and could have another line-up and dipole. The comparison with measurements had each search's own bare slabs and joined cell, so it doesn't test a work that is found this way.", "The pairs of endings were ranked before this one was started again, and another could come first if it were too. The standard errors don't allow for that, or for a tie between endings."]}, "run_times": ["structure search with the learned potential PET-MAD and D3 (100 atoms): 171 s on 16 vCPUs (AMD EPYC).", "r²SCAN+rVV10 relaxation of a slab in our DFT code, 7 runs (40 to 100 atoms): 82 to 1,492 s each on 16 vCPUs (AMD EPYC, Intel Xeon).", "r²SCAN+rVV10 single point of a slab in our DFT code, 7 runs (40 to 100 atoms): 36 to 881 s each on 16 vCPUs (Intel Xeon).", "r²SCAN+rVV10 single point of a slab in our DFT code, 2 runs (100 atoms): 208 to 235 s each on 16 vCPUs (AMD EPYC).", "r²SCAN+rVV10 single point of a slab in our DFT code, 3 runs (40 to 60 atoms): 34 to 299 s each on 8 vCPUs (AMD EPYC, Intel Xeon).", "r²SCAN+rVV10 relaxation of a slab in our DFT code (40 atoms): 128 s on 8 vCPUs (AMD EPYC).", "search of a film's placings with the learned potential PET-MAD and D3 (100 atoms): 70 s on 16 vCPUs (AMD EPYC).", "r²SCAN+rVV10 relaxation of a slab in our DFT code (100 atoms): 1,225 s on 16 vCPUs (Intel Xeon)."]}